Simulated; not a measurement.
{"what": "One Ar atom of 25 eV hits Si₀.₅Ge₀.₅(100)-(2×1), with one H on each dimer atom, after adding 4.9 HF per nm², along the normal, as an ion from a plasma would", "aimed_at": "point 1 of an evenly scattered sequence", "series": "Other records change one of the energy, the projectile, the angle, the aim and the surface.", "method": "Born–Oppenheimer dynamics on r²SCAN forces from plane-wave PAW DFT in VASP, at a cutoff of 400 eV, with the PAW files Si_GW, Ge_d, H_GW, F_GW_new and Ar_GW, the Γ point, Gaussian smearing of 0.08 eV and no dipole correction. Our script moved the atoms by velocity Verlet, with a varying time step. The slab was relaxed in r²SCAN, to forces of 0.03 eV/Å, and starts at rest, with no thermal or zero-point motion. The Ar arrives as a neutral atom with 25 eV far from the surface, and stands for an ion that has been neutralised on its way in. The atoms at the slab's back are on weak springs, with friction and a mass of at least 16 daltons, so that they take up the shock as a deep solid would. Atoms over 6.3 Å to the side of the first contact have a weaker friction, which takes up what would have spread sideways, unless the projectile has touched them or they're off their sites. Spin-polarised states are tried as atoms come loose. They're also tried every 70 steps while a bond is broken. From 55 fs on, up to 32 more trials come every four steps while a recoil of B, C, N, O, S, Se, Mo or W that has been torn from its bonds has no moment, or has come back with a high spin (when a lower one is tried), and up to 20 of them every ten steps while a bond is broken and there's no spin. A torn recoil counts as loose. If a trial's state is lower, and the atom or group that gains the moment is loose, that gets the difference back as motion, having been pulled back by too high a state. Otherwise the difference is lost. Whatever comes clear of the slab is taken out of the cell, and its energy is corrected for the rest of its way by calculating it and the slab apart. The run ends 60 fs after the last atom had 1 eV or was on its way out, or at a limit of time or steps. It goes on for up to 510 fs after the hardest collision while a halogen, or a projectile heavier than He, is driven in and most of the energy is potential, since it may then rebound. This one reached its limit at 367 fs, and was continued while something was on its way out, for up to half as long again. If a bond has changed, an atom other than H is over 2 Å from its place, or the slab has gained or lost an atom, it's then relaxed with its back held, which is a sudden quench.", "surface": "The slab was cut from the bulk crystal, with 7 atomic layers and an H-capped back. The lowest 2 layers and their H are held. The alloy is one random arrangement, with each layer half Ge and every dimer Si–Ge, whereas Ge gathers at a real face. The modified layer is the lowest of 8,206 structures that a search on learned potentials tried, of which r²SCAN+rVV10 in our DFT code relaxed and ranked the best. It needn't be the form that a plasma leaves. For this impact it was repeated sideways, to 2 times the area. The cell is Ge₅₆Si₅₆F₁₂H₆₀, over 245 Å², and 13.0 Å thick. Here only 64 atoms count as its back, and the rest are free. Before the impact, as judged by distance, 12 of the cell's 12 F atoms are already bonded to the host (as 4 SiF₃).", "known_errors": "This is one trajectory, and no yield or mean. The first collision changes smoothly with the aim and the energy, but what leaves and what damage stays can change wholly with a shift of a few tenths of an Å, as a real surface's vibrations would bring. The surface is undamaged, where one under a plasma is soon disordered. The electrons stay in their ground state, so an ion's neutralisation energy and any heating of the electrons are left out. Along the part of its path that lies no more than 1 Å outside the slab, Lindhard and Scharff's formula puts the projectile's loss to them at 2.6 eV (10% of its energy), which is only a rough guide for so slow an atom. The usual cells' sizes and frictions were tested with the learned potential NEP89 and a ZBL repulsion, on 780 impacts of Ar at 25 to 75 eV on 13 surfaces, against cells of about 800 to 1,500 atoms, which for the amorphous ones were wider but no deeper. The projectile's fate was the same in 97%, and the energy that it kept differed by a mean 0.4% of the impact's. Where either cell lost an atom off its top, both lost as many in about 70%. The counts of broken bonds differed by 28% of their mean. This sort of impact hasn't been checked against measurements.", "doubts": ["Some of these results are doubtful; see the notes after them."], "depths": "Depths count down from the host's top, which is the highest atom of its own elements in the slab at rest, outside any loose molecule, and are negative above that. Bonds are judged by distance.", "first_atoms_near_the_line_of_flight_in_r²SCAN": [{"atom": "H", "depth_Å": 1.83, "off_the_line_by_Å": 0.63, "bonded_to": "1 Ge", "its_shortest_bond_Å": 1.54, "Bader_charge_e": -0.29}, {"atom": "H", "depth_Å": 1.15, "off_the_line_by_Å": 1.83, "bonded_to": "1 Ge", "its_shortest_bond_Å": 1.53, "Bader_charge_e": -0.28}, {"atom": "Ge", "depth_Å": 2.36, "off_the_line_by_Å": 0.91, "bonded_to": "1 Ge, 1 Si and 2 H", "its_shortest_bond_Å": 1.53, "Bader_charge_e": 0.45}, {"atom": "Si", "depth_Å": 6.41, "off_the_line_by_Å": 0.9, "bonded_to": "3 Ge and 1 Si", "its_shortest_bond_Å": 2.37, "Bader_charge_e": 0.27}], "outcome_in_r²SCAN": "The Ar is reflected, and keeps 1.94 eV (7.7% of its energy). Nothing else leaves within 371 fs. Once relaxed, atoms of the slab that have moved by over 1 Å: 2 Ge and 6 H (the deepest began 2.4 Å beneath the host's top), of which 1 took a like atom's place. The furthest move is 3.21 Å. Bonds between its remaining atoms that are broken: 3 Ge–H, 1 Ge–Ge, 1 Si–H and 1 Ge–Si. New ones: 4 Ge–Si, 2 Si–H and 2 Ge–H (1.49 to 2.73 Å).", "the_trajectory_in_r²SCAN": {"fs": 371, "steps": 405, "the_projectile's_greatest_depth_Å": 2.66, "its_closest_approaches_Å": {"F": 2.39, "Ge": 1.63, "H": 1.96, "Si": 1.95}, "falls_to_a_lower_electronic_state": ["0.13 eV at 132 fs"], "what_came_clear": [{"what": "Ar", "through": "the top", "clear_after_fs": 371, "kinetic_energy_far_away_eV": 1.94, "degrees_from_the_normal": 30, "turned_by_degrees": 150, "cost_of_the_rest_of_its_way_when_taken_out_eV": 0.02}], "greatest_kinetic_energy_of_one_of_the_slab's_atoms_eV": {"Si": {"in_the_trajectory": 1.66, "from_a_head-on_collision_of_two_free_atoms": 24.24}, "Ge": {"in_the_trajectory": 8.84, "from_a_head-on_collision_of_two_free_atoms": 22.89}, "F": {"in_the_trajectory": 0.26, "from_a_head-on_collision_of_two_free_atoms": 21.84}, "H": {"in_the_trajectory": 1.95, "from_a_head-on_collision_of_two_free_atoms": 2.4}}, "where_the_energy_is_at_the_end_eV": {"the_motion_of_all_that_left": 1.93, "the_motion_of_all_that_stayed": 8.81, "potential_energy": 11.78, "taken_up_by_friction": 2.33, "lost_in_changes_of_electronic_state": 0.13, "lost_by_the_total's_error": 0.01}, "some_steps": {"columns": ["fs", "the projectile's depth, Å", "its kinetic energy, eV", "its nearest atom, Å", "the slab's kinetic energy, eV", "the potential energy, eV"], "rows": [[1.2, -1.41, 25.03, "H 3.14", 0.0, -0.03], [7.1, -0.76, 24.87, "H 2.65", 0.0, 0.14], [13.0, -0.12, 23.75, "H 2.13", 0.08, 1.19], [19.0, 0.5, 19.98, "H 2.00", 1.18, 3.88], [26.3, 1.14, 11.73, "Ge 1.65", 2.79, 10.52], [27.9, 1.25, 9.96, "Ge 1.63", 3.72, 11.37], [35.9, 1.63, 9.2, "Ge 1.95", 9.03, 6.79], [45.3, 1.93, 9.48, "H 2.52", 10.22, 5.35], [123.0, 2.54, 2.78, "H 2.56", 7.45, 14.66], [187.8, 1.61, 3.1, "H 2.49", 4.48, 16.57], [275.3, -0.03, 2.38, "H 2.27", 9.28, 11.91], [353.9, -1.95, 1.96, "F 3.25", 9.46, 11.33]]}}, "the_hardest_collision": {"about": "The step with the greatest force on the projectile, before anything had left. Its potential energy counts from the slab at rest and the projectile far away, and is a single point in each method on r²SCAN's structures. ", "fs": 27.9, "depth_Å": 1.25, "nearest_atom": "Ge", "distance_Å": 1.63, "r²SCAN_force_eV_per_Å": 30.9, "the_projectile's_kinetic_energy_eV": 9.96, "potential_energy_eV": {"r²SCAN": 11.37, "r²SCAN+rVV10": 11.19, "PBEsol": 10.63, "RPBE": 11.76}, "the_methods'_spread": "1.13 eV, which is 5% of the impact's energy"}, "afterwards": {"about": "The slab was relaxed in r²SCAN to forces of 0.04 eV/Å, which can leave a few tenths of an eV of strain. The lasting energy is that of this slab, and of each atom or group that was taken out, relaxed and at rest, over the untouched slab's and the free projectile's. The other methods' are single points on r²SCAN's structures. One k-point couples the damage to its periodic images, so each method's value includes +0.10 eV, by which a shifted 2×2 mesh changes r²SCAN's on the same structures.", "lasting_energy_eV (negative is downhill)": {"r²SCAN": 3.24, "r²SCAN+rVV10": 3.19, "PBEsol": 2.65, "RPBE": 2.88}, "methods_on_its_sign": "they agree", "starting_places_with_no_like_atom_within_1_Å": "2 Ge and 5 H", "the_furthest_moves_of_over_1_Å": ["H from -4.75 4.82 -1.03 to -3.18 2.02 -0.87", "Ge from 0.78 -0.48 -2.36 to 2.61 -1.94 -2.79", "H from 1.42 -1.15 -1.15 to 0.18 -0.98 -2.93", "H from -2.87 1.94 -0.79 to -1.10 0.99 -1.53", "H from -0.19 0.60 -1.83 to 1.46 0.23 -2.73", "H from 3.01 -2.79 -1.30 to 3.32 -1.12 -1.61", "H from 4.68 -4.46 -1.79 to 3.77 -3.56 -1.15", "Ge from -4.32 4.30 -2.41 to -5.07 5.20 -2.03"]}, "starting_structure": {"about": "36 atoms at and beneath the first contact, relaxed in r²SCAN. All places are in Cartesian Å, with x and y from the aim, and z from the host's top. The line of flight crosses x = y = 0 at z = 3.44.", "cell": [[11.067, 11.067, 0.0], [-11.067, 11.067, 0.0], [0.0, 0.0, 27.0]], "r²SCAN_gap_on_these_k-points_eV": 1.7, "atoms": ["F 1.34 3.73 1.44", "F -4.66 0.06 0.72", "H 3.15 0.71 0.53", "H 4.87 2.48 0.47", "F -5.25 -2.32 0.08", "Si 2.00 3.64 0.00", "Ge 3.61 1.95 -0.21", "F 2.66 5.06 -0.30", "Si -4.49 -1.01 -0.43", "F -2.94 -1.39 -0.49", "H -2.87 1.94 -0.79", "F 0.81 3.46 -1.03", "H 1.42 -1.15 -1.15", "H 3.01 -2.79 -1.30", "H -0.19 0.60 -1.83", "Si -2.73 2.48 -2.18", "Ge 0.78 -0.48 -2.36", "H -1.34 2.96 -2.35", "Si 3.69 -3.53 -2.39", "Si 4.09 1.47 -2.50", "Ge -5.22 -0.26 -2.55", "H -1.34 -2.82 -2.67", "H -2.58 -4.13 -2.79", "H 1.27 5.34 -2.81", "Ge -0.53 -2.00 -3.67", "Ge 2.17 -4.84 -3.68", "Si -3.41 0.81 -3.70", "Si 2.34 0.59 -3.78", "Si 4.90 -2.09 -3.79", "H 0.20 2.76 -4.11", "H -1.12 4.12 -4.36", "Ge -2.00 -0.63 -5.02", "Si 0.96 1.97 -5.10", "Ge 0.75 -3.50 -5.11", "Si 3.56 -0.79 -5.19", "Si -0.56 0.71 -6.41"]}, "notes_on_the_results": {"doubts": ["The run reached its limit of steps at 367 fs, and was stopped at 371, while an atom was still fast or loose or might rebound, so more might yet have happened."]}, "run_times": ["r²SCAN relaxation in VASP, 2 runs (184 atoms): 2,725 to 3,705 s each on 32 vCPUs (AMD EPYC).", "single points of a free atom or molecule in VASP, in several spin states (r²SCAN) (1 atoms): 32 s on 16 vCPUs (AMD EPYC).", "a leg of a r²SCAN trajectory in VASP, 14 runs (185 atoms): 1,534 to 8,966 s each on 32 vCPUs (AMD EPYC, Intel Xeon).", "single points in VASP (r²SCAN, r²SCAN+rVV10, PBEsol, RPBE), 3 runs (184 to 185 atoms): 484 to 735 s each on 32 vCPUs (AMD EPYC, Intel Xeon).", "single points of a free atom or molecule in VASP, in several spin states (r²SCAN, r²SCAN+rVV10, PBEsol, RPBE) (1 atoms): 54 s on 16 vCPUs (AMD EPYC).", "r²SCAN relaxation in VASP, after an impact (184 atoms): 9,760 s on 32 vCPUs (AMD EPYC).", "single point in VASP (r²SCAN), 2 runs (184 atoms): 666 to 798 s each on 32 vCPUs (Intel Xeon).", "r²SCAN single point in VASP, with Bader's charges by critic2 (184 atoms): 382 s on 32 vCPUs (Intel Xeon)."]}